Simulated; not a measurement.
{"material": "amorphous La₆₀Zr₄₀ oxynitride with 5% N", "nominal_atomic_percent": {"La": 22.57, "N": 3.12, "O": 59.27, "Zr": 15.05}, "how_its_cells_were_made": "The learned potential PET-MAD-S 1.6 cooled 6 melts of about 100 atoms (starting temperature 3900 to 4400 K) at 87 to 290 K/ps, with its pressure corrected to DFT's, to 45% of their starting temperature, and then to 300 K in a few ps. VASP, in r²SCAN+rVV10 without spin, then relaxed each glass's atoms and volume at 0 K. Springs kept the hot anions from pairing. So fast a quench leaves more disorder than a real glass has, and the composition may really crystallise or unmix.", "cell": "Number 6 of 6. One cell's values scatter about the glass's.", "atoms_in_the_cell": {"La": 22, "N": 4, "O": 57, "Zr": 15}, "structure": {"method": "A learned potential's quench, last relaxed in r²SCAN+rVV10 by our DFT code.", "cubic_cell_side_angstrom": 11.479, "positions_angstrom": {"La": [[3.94, 4.85, 7.28], [3.01, 1.56, 6.35], [1.41, 2.36, 9.89], [7.89, 10.02, 10.2], [5.18, 6.32, 4.05], [5.22, 8.41, 0.8], [9.13, 3.87, 3.4], [10.18, 8.34, 1.54], [11.44, 4.42, 0.94], [10.78, 6.13, 9.07], [6.7, 9.63, 3.9], [6.55, 0.64, 6.75], [0.73, 11.03, 4.05], [6.73, 0.9, 1.17], [4.23, 10.76, 9.75], [7.41, 4.17, 6.93], [8.93, 2.98, 10.38], [0.4, 10.09, 8.18], [5.7, 2.72, 3.89], [4.11, 4.35, 0.6], [6.73, 6.17, 9.78], [11.36, 3.23, 6.17]], "N": [[1.13, 2.17, 7.73], [4.69, 6.79, 8.5], [2.76, 5.82, 10.65], [2.52, 6.28, 4.76]], "O": [[5.63, 4.21, 8.77], [8.16, 8.12, 5.21], [6.67, 3.0, 11.2], [5.85, 5.95, 6.28], [6.12, 0.33, 10.39], [8.08, 2.38, 5.16], [8.98, 4.54, 0.97], [1.91, 8.52, 7.08], [0.92, 0.26, 1.65], [7.43, 2.14, 8.4], [3.31, 11.16, 0.7], [2.46, 9.39, 4.17], [8.71, 0.53, 11.3], [11.2, 4.15, 9.95], [0.08, 7.63, 4.25], [2.08, 3.2, 1.58], [11.15, 6.6, 0.06], [8.42, 10.77, 5.59], [0.02, 4.09, 3.51], [4.72, 1.99, 1.88], [3.76, 2.58, 10.51], [2.54, 1.12, 3.82], [7.74, 7.61, 8.03], [4.05, 4.36, 3.2], [11.07, 5.68, 6.48], [1.13, 8.72, 1.58], [0.84, 8.09, 9.64], [4.6, 1.08, 8.21], [1.63, 11.21, 9.88], [2.97, 8.76, 10.88], [5.07, 8.49, 5.4], [8.31, 7.57, 0.26], [6.64, 10.1, 1.51], [2.09, 3.59, 5.45], [6.89, 4.68, 3.04], [5.92, 6.0, 0.48], [8.98, 1.68, 2.34], [10.53, 8.24, 6.68], [10.81, 10.2, 0.12], [1.6, 5.95, 1.99], [8.88, 5.09, 5.36], [6.84, 0.5, 3.67], [10.96, 2.11, 0.12], [5.95, 8.82, 10.13], [8.62, 4.91, 8.95], [6.81, 9.96, 7.61], [10.76, 1.25, 4.87], [9.32, 6.53, 2.96], [1.93, 6.05, 7.83], [1.76, 11.0, 6.27], [6.65, 7.56, 2.71], [5.21, 2.96, 6.08], [4.61, 11.27, 5.62], [4.07, 9.28, 7.91], [3.82, 7.51, 2.39], [9.58, 10.19, 8.49], [9.94, 10.71, 2.91]], "Zr": [[1.08, 6.95, 6.13], [9.71, 6.87, 5.0], [7.67, 6.09, 1.6], [2.87, 7.59, 8.86], [2.02, 7.64, 3.21], [3.4, 9.73, 5.93], [2.06, 4.46, 3.64], [1.66, 7.14, 0.07], [10.27, 0.5, 1.09], [2.82, 1.34, 1.9], [1.5, 10.29, 0.22], [5.62, 2.34, 9.59], [8.93, 0.69, 4.2], [5.78, 8.02, 7.33], [8.69, 9.19, 6.97]]}}, "density": {"method": "The volume that VASP's r²SCAN+rVV10 gave after the learned potential's quench.", "known_error": "It was 4% from the measured density (root mean square) in 45 oxide glasses and dense films.", "g_per_cm3": 5.92}, "thermal_conductivity": {"method": "Calculated by the harmonic theory of Allen and Feldman, in r²SCAN+rVV10 without spin, by our plane-wave PAW DFT code. That relaxed the cell's atoms again at its volume, to 0.003 eV/Å, and found its force constants by perturbation theory, at 500 eV and Γ. They were interpolated to 4×4×4 wavevectors, with the long-ranged forces of the Born charges. A mode's diffusivity sums its couplings to the others by the heat flux, and we gave that sum's delta function a Gaussian's standard deviation of 0.93 meV, which is four spacings of the lower half of the modes. The modes have Bose–Einstein statistics, and the structure is frozen at every temperature. Anharmonicity, the long free paths of sound waves, any electrons' heat and a film's interfaces are left out.", "known_error": "It usually reads low, and it failed its check on films. For about 55 bulk oxide glasses at room temperature, it gave a median 0.8 of the measured value, and 0.65 to 1.1 for eight in ten. About a quarter of those were measured as diffusivities, which we multiplied by our own heat capacities. For 19 oxide and nitride films the median was 0.8 too, but that range was 0.5 to 1.6, and it predicted the changes between one laboratory's films no better than assuming none. In–Zn and In–Ga–Zn oxides read 0.45 to 0.75, and no oxide of Hf or Zr could be checked. Other temperatures are nearly unchecked, and the cold values can be much lower still, as Si₃N₄'s was at 100 K.", "cautions": ["Some of these results are doubtful; see the notes after them."], "at_300_k_w_per_m_k": 0.77, "along_x_y_and_z_at_300_k_w_per_m_k": [0.748, 0.773, 0.788], "by_temperature_w_per_m_k": {"100 K": 0.422, "150 K": 0.565, "200 K": 0.662, "250 K": 0.726, "300 K": 0.77, "400 K": 0.821, "500 K": 0.848, "600 K": 0.864}, "notes_on_the_results": {"cautions": ["In this cell, some interpolated modes away from Γ are imaginary, and are left out."]}}, "dielectric_response": {"method": "Perturbation theory in r²SCAN+rVV10 by our DFT code, on a shifted 2×2×2 mesh, with the ions' part from the harmonic modes at Γ. One soft mode can dominate that part in a cell.", "known_error": "These weren't themselves checked against measurements. In 356 oxide cells both constants were a median 2% above those of a method in VASP, whose static constant erred by about 25% against measured oxides. That one was 1.6 to 1.8 times too high for five of nine films with much La or Zr, and only 0.4 to 0.6 of the four highest measured constants, those of Nb₂O₅, SrTa₂O₆, LaLuO₃ and a bismuth borate.", "electronic_dielectric_constant": 4.59, "static_dielectric_constant": 29.0, "mean_born_charges_e": {"La": 4.17, "N": -3.13, "O": -2.66, "Zr": 4.84}}, "notes_on_the_results": {"remarks": ["2 of the 6 melts showed Bragg peaks at first, and ended amorphous only when cooled again, faster."]}, "run_times": ["r²SCAN+rVV10 relaxation, perturbation theory with a field and Allen–Feldman sums in our DFT code (98 atoms): 677 s on 16 vCPUs (AMD EPYC)."]}